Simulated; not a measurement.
{"formula": "SrCu2Si2", "space_group": "I4/mmm", "property": "orbital make-up of the electronic states", "method": {"name": "r²SCAN, with Löwdin's projections of the states", "program": "our DFT code", "known_error": "In our tests on 61 crystals, our DFT code and VASP agreed within 0.05 eV on a centre and 1 point on a share nine times in ten, but another choice of orbitals often changes a share by 10 to 60% of itself, and typically moves a centre by 0.1 eV, or by 0.3 for an early metal's d and 0.7 for a metal's p."}, "notes": ["Our DFT code projects the states on free atoms' orbitals, made orthogonal by Löwdin's method, and our own script averages over energy, so counts and shares are approximate.", "A shell's centre is the mean energy of the middle 80% of its filled states, over all its element's atoms, and its marks are the means around their 10% and 90% points. Its count includes its share of the bonds, so a formally empty shell has one too.", "Energies are from the Fermi level, and states are counted down to −12 eV, or −17 for Si 3p. A shell may have gaps between its marks, so its centre is a mean and needn't be a level. Weight in a distant band can pull a mark far out, and the centre too.", "Densities of states are of both spins, and are converged to about 5%, except beside narrow peaks and in dips. Those at the Fermi level are averaged over about 0.1 eV, so beside a steep edge they take in its tail.", "The rest of the states lies in shells that aren't named, such as most elements' outer s, or in no orbital, as between the atoms. Most metals' empty p shells aren't projected on, so their neighbours' counts and shares take in part of that weight.", "The empty d shell of Sr is projected on for the shares, and not for the counts.", "The d shell of Sr is wide enough to take in part of the neighbours' states, so its weight at the Fermi level can be too high."], "structure": {"cell": {"a": 4.178, "c": 9.885}, "sites": [["Sr", "2a", 0, 0, 0], ["Cu", "4d", 0, 0.5, 0.25], ["Si", "4e", 0, 0, 0.3755]], "relaxed_in": "r²SCAN", "starting_structure": "a measured one from the Crystallography Open Database"}, "values": {"filled_shells": {"Cu 3d": {"electrons_per_atom": 9.7, "centre_eV": -3.44, "lower_mark_eV": -4.3, "upper_mark_eV": -2.4}, "Si 3p": {"electrons_per_atom": 3.5, "centre_eV": -2.89, "lower_mark_eV": -5.9, "upper_mark_eV": -0.6}}, "states_at_the_fermi_level_per_eV_per_atom": 0.31, "mean_states_per_eV_per_atom_in_ranges_from_the_fermi_level": {"−1.5 to 0 eV": 0.48, "−0.3 to 0 eV": 0.32, "0 to 0.3 eV": 0.31, "0 to 1.5 eV": 0.23}, "shares_at_the_fermi_level_percent": {"Si 3p": 50, "Sr 4d": 19, "Cu 3d": 16, "the rest": 15}, "states_at_the_fermi_level_per_eV_per_atom_of_its_element": {"Sr 4d": 0.3, "Cu 3d": 0.12, "Si 3p": 0.39}}, "ground_state": {"method": "r²SCAN", "program": "our DFT code", "energy_above_hull_meV_per_atom": 16, "magnetic_order": "none"}, "notes_on_the_results": {"notes": ["Within 1.5 eV of the Fermi level the density of states, per eV and atom and averaged over about 0.1 eV, is highest (0.60) at −1.05 eV. It stays above half of that from −2.23 to +0.53 eV. Within 1.5 eV of the Fermi level it is lowest (0.12) at +1.45 eV."]}, "run_times": {"this_property": ["Our DFT code, r²SCAN single point with density of states, 2 runs (5 atoms, 9×9×9 k-mesh, 17×17×17 k-mesh for the density of states): 16 to 17 s each on 4 vCPUs (AMD EPYC).", "Of these, the runs added for the analysis of the shells used 64 vCPU-seconds.", "Of these, the runs added for the analysis of the Fermi level used 68 vCPU-seconds."]}}